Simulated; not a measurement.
{"material": "amorphous B₅₉Si₁₈N₁₂H₁₁ at 2.339 g/cm³", "family": "covalent amorphous films", "design": {"base": "B", "second": "N", "second_percent": 12, "third": "Si", "third_percent": 18, "fourth": "H", "fourth_percent": 11, "packing": 94}, "nominal_atomic_percent": {"B": 59.0, "H": 11.0, "N": 12.0, "Si": 18.0}, "method": "One cell of this glass, which learned potentials quenched from the melt and DFT then relaxed. One cell's values scatter about the glass's. Springs hindered gas molecules from forming while it was hot, and where there is Si they also hinder any O from bonding to C or H. The density is an input. So fast a quench leaves far more dangling bonds than a real film has, and the composition may really crystallise or unmix. VASP then calculated the cells in r²SCAN+rVV10 at one k-point, without spin. A cell counts as relaxed if no force is over 0.15 eV/Å. A learned potential proposes how the ions follow a strain or a field, and directions in which it slides are pinned. That can leave one cell's modulus a fifth too high. The moduli are Voigt's averages, an upper bound. Neighbours are counted within 0.4 Å of the sum of their covalent radii but not across four-membered rings, and their means are over the atoms other than hydrogen. The mean bond length averages each kind of bond's median, and leaves out bonds to hydrogen. The formation energy is from the elements' crystals and molecules, whose runs had their own cutoff and k-meshes, with no correction. The electrons' responses are plain r²SCAN's. The spectrum is of independent electrons on a finer mesh, with the empty bands raised by HSE06's shift. The index is at 633 nm, from ε∞ in a finite field, with that spectrum's dispersion. A defect's absorption can pull a cell's index below √ε∞.", "check_against_measurements": {"summary": "Against measurements on deposited films, at their measured densities, this method's mean error, and its root-mean-square error in a change, were: Young's modulus 15% high and 31% (9 cases, and 4 with no value); index 31% high and 76% (10 cases, and 7 with no value); dielectric constant κ 4% low and 23% (13 cases, and 1 with no value). Over amorphous materials of all sorts, they were 1% high and 2% for 50 bond lengths, and 1% high and 13% for 53 coordination numbers. The index did no better than predicting no change. No formation energy or thermal conductivity was compared.", "properties": {"Young's modulus": {"bar": "missed, with an error in a change of 31%, against a bar of 22% and 143% for predicting no change", "least_change_taken_as_resolved": "37%"}, "dielectric constant κ": {"bar": "missed, with an error in a change of 23%, against a bar of 15% and 40% for predicting no change", "least_change_taken_as_resolved": "27%"}, "mean bond length": {"bar": "missed, with an error in a change of 2.7% among films, against a bar of 2% and 22% for predicting no change", "least_change_taken_as_resolved": "4%"}, "mean coordination number": {"bar": "missed, with an error in a change of 13% (15% among films), against a bar of 10% and 69% for predicting no change", "least_change_taken_as_resolved": "17%"}}, "failed": {"refractive index": "an error in a change of 76%, against a bar of 3.5% and 18% for predicting no change"}}, "atoms_in_the_cell": {"B": 65, "H": 12, "N": 13, "Si": 20}, "density_g_per_cm3": 2.339, "mean_coordination": 4.888, "mean_bond_length_angstrom": 1.834, "formation_energy_ev_per_atom": -0.018, "pressure_gpa": -2.068, "hse06_gap_between_levels_at_gamma_ev": 0.252, "failures": ["It gave no response to a field. Its gap in r²SCAN is under 0.25 eV, which is too narrow for a finite field.", "It gave no elastic constants. The learned potential, which proposes the ions' moves, kept sliding into other minima."], "structure_from_the_learned_potential": {"cubic_cell_side_angstrom": 10.117, "positions_angstrom": {"B": [[9.074, 4.029, 2.876], [8.709, 6.799, 4.521], [5.794, 2.269, 4.757], [4.876, 7.016, 7.253], [6.617, 1.73, 6.234], [3.438, 1.919, 1.885], [1.35, 3.32, 8.524], [3.595, 9.587, 3.041], [2.757, 6.667, 5.554], [7.356, 1.456, 4.702], [0.081, 7.215, 1.972], [1.382, 9.418, 5.006], [2.454, 5.444, 6.708], [4.489, 8.713, 7.039], [5.615, 9.987, 0.809], [7.029, 8.471, 9.295], [9.446, 5.19, 7.285], [1.607, 7.249, 2.863], [6.292, 1.662, 0.681], [9.957, 2.588, 8.932], [4.657, 4.513, 8.555], [7.102, 2.788, 3.519], [4.282, 2.896, 8.105], [2.05, 8.881, 3.508], [2.271, 3.601, 0.013], [4.451, 1.115, 0.681], [3.344, 5.299, 9.576], [0.923, 8.737, 2.167], [0.84, 0.151, 9.645], [6.175, 3.112, 1.9], [5.532, 6.329, 5.957], [0.042, 6.253, 3.488], [3.921, 9.822, 1.39], [7.6, 2.129, 1.966], [2.139, 6.184, 8.297], [9.373, 8.527, 8.839], [3.706, 4.094, 6.832], [4.255, 6.397, 0.466], [1.906, 2.663, 1.489], [0.155, 9.74, 3.523], [8.194, 1.165, 3.232], [3.754, 5.729, 7.773], [2.872, 2.441, 8.984], [0.993, 4.93, 7.755], [4.467, 3.113, 2.683], [3.613, 4.448, 3.387], [7.275, 9.947, 3.962], [9.054, 7.987, 5.72], [8.536, 8.705, 4.08], [1.64, 7.54, 4.689], [4.243, 7.58, 5.771], [5.058, 9.744, 8.254], [0.094, 6.76, 5.299], [9.318, 8.701, 2.355], [6.04, 0.471, 5.123], [8.662, 7.218, 2.871], [4.765, 2.72, 0.986], [1.845, 3.832, 6.735], [2.761, 2.491, 7.262], [1.536, 5.044, 9.456], [4.024, 3.518, 9.779], [3.398, 9.202, 8.305], [9.785, 9.463, 5.275], [5.968, 9.95, 6.735], [0.691, 8.221, 6.047]], "H": [[8.247, 8.004, 6.592], [1.308, 9.322, 1.201], [7.713, 6.793, 2.281], [9.658, 2.433, 5.34], [6.505, 4.204, 1.562], [1.219, 3.608, 5.741], [7.505, 4.232, 9.828], [0.232, 5.778, 5.972], [8.698, 9.34, 1.575], [9.374, 0.296, 5.852], [7.002, 9.395, 6.907], [5.336, 6.022, 0.928]], "N": [[5.734, 9.151, 9.589], [0.165, 4.816, 3.105], [8.531, 4.335, 6.478], [7.961, 3.987, 3.758], [9.846, 1.078, 3.179], [8.896, 3.061, 1.673], [9.126, 1.862, 7.873], [6.057, 5.274, 5.275], [0.553, 9.088, 8.913], [7.15, 7.049, 9.134], [8.197, 9.307, 9.103], [6.899, 1.697, 9.418], [9.899, 1.142, 10.062]], "Si": [[3.412, 6.235, 2.43], [4.135, 8.332, 10.049], [1.673, 3.863, 3.103], [8.93, 4.006, 0.078], [0.768, 2.09, 4.398], [0.021, 5.941, 0.379], [8.432, 2.608, 6.531], [4.091, 1.2, 4.06], [7.775, 5.119, 5.056], [4.718, 4.067, 5.049], [2.409, 1.029, 5.696], [5.634, 6.196, 8.91], [8.83, 6.611, 8.641], [1.716, 8.18, 7.91], [5.788, 9.354, 2.74], [4.494, 7.775, 3.8], [8.381, 0.907, 9.12], [5.807, 1.676, 8.056], [2.841, 0.555, 9.53], [0.142, 1.881, 1.544]]}}, "structure_relaxed_by_dft": {"cubic_cell_side_angstrom": 10.117, "positions_angstrom": {"B": [[9.101, 4.021, 2.871], [8.771, 6.751, 4.526], [5.74, 2.312, 4.559], [4.795, 7.072, 7.159], [6.56, 1.886, 6.137], [3.438, 1.652, 1.995], [1.38, 3.29, 8.552], [3.484, 9.713, 2.925], [2.879, 6.528, 5.563], [7.297, 1.443, 4.617], [0.095, 7.197, 2.0], [1.379, 9.452, 5.052], [2.446, 5.391, 6.745], [4.442, 8.717, 7.001], [5.619, 9.907, 0.752], [6.978, 8.496, 9.192], [9.45, 5.201, 7.349], [1.61, 7.255, 2.946], [6.319, 1.68, 0.66], [9.96, 2.633, 8.892], [4.685, 4.511, 8.615], [7.14, 2.793, 3.467], [4.286, 2.854, 8.167], [1.994, 8.962, 3.507], [2.29, 3.626, 0.053], [4.602, 1.137, 0.756], [3.366, 5.273, 9.635], [0.896, 8.737, 2.185], [0.791, 0.133, 9.643], [6.243, 3.149, 1.886], [5.422, 6.359, 5.825], [0.043, 6.225, 3.481], [3.857, 9.893, 1.249], [7.644, 2.128, 1.941], [2.109, 6.193, 8.276], [9.323, 8.529, 8.79], [3.71, 4.015, 6.878], [4.228, 6.44, 0.487], [1.981, 2.578, 1.528], [0.161, 9.725, 3.539], [8.226, 1.149, 3.19], [3.771, 5.652, 7.754], [2.91, 2.414, 9.099], [1.005, 4.938, 7.753], [4.552, 3.035, 2.964], [3.598, 4.47, 3.44], [7.311, 9.947, 3.962], [9.079, 7.974, 5.712], [8.56, 8.69, 4.095], [1.752, 7.635, 4.768], [4.258, 7.664, 5.59], [5.006, 9.774, 8.192], [0.178, 6.754, 5.277], [9.304, 8.68, 2.36], [5.993, 0.532, 5.097], [8.653, 7.215, 2.882], [4.797, 2.73, 1.123], [1.806, 3.756, 6.807], [2.766, 2.472, 7.336], [1.57, 5.081, 9.528], [4.067, 3.484, 9.841], [3.336, 9.208, 8.265], [9.767, 9.454, 5.286], [5.896, 9.965, 6.696], [0.702, 8.224, 6.061]], "H": [[8.253, 7.96, 6.569], [1.282, 9.323, 1.218], [7.686, 6.787, 2.31], [9.611, 2.42, 5.308], [6.506, 4.283, 1.619], [1.114, 3.552, 5.846], [7.538, 4.264, 9.846], [0.315, 5.774, 5.949], [8.7, 9.303, 1.541], [9.334, 0.279, 5.866], [6.989, 9.51, 6.869], [5.326, 6.132, 0.964]], "N": [[5.688, 9.157, 9.492], [0.202, 4.778, 3.084], [8.518, 4.363, 6.518], [7.995, 3.981, 3.772], [9.847, 1.086, 3.182], [8.933, 3.049, 1.664], [9.112, 1.865, 7.859], [6.038, 5.277, 5.256], [0.503, 9.093, 8.88], [7.097, 7.06, 9.051], [8.146, 9.321, 9.039], [6.886, 1.719, 9.386], [9.852, 1.1, 10.106]], "Si": [[3.414, 6.287, 2.457], [4.077, 8.35, 9.991], [1.712, 3.825, 3.098], [8.956, 4.003, 0.089], [0.776, 2.119, 4.442], [0.008, 5.943, 0.39], [8.415, 2.649, 6.541], [4.071, 1.105, 4.169], [7.788, 5.115, 5.072], [4.687, 4.096, 5.098], [2.385, 1.031, 5.795], [5.61, 6.178, 9.011], [8.811, 6.627, 8.649], [1.66, 8.176, 7.886], [6.108, 9.233, 2.57], [4.594, 7.928, 3.613], [8.374, 0.914, 9.113], [5.803, 1.65, 8.005], [2.764, 0.504, 9.598], [0.179, 1.853, 1.546]]}}, "run_times": ["melt and quenches on learned NEPs in LAMMPS, and an anneal on PET-MAD-S 1.6, 6 runs (107 to 110 atoms): 5,555 to 8,600 s each on 4 vCPUs (AMD EPYC).", "r²SCAN+rVV10 relaxation in VASP, 6 runs (107 to 110 atoms): 336 to 1,274 s each on 16 vCPUs (AMD EPYC, Intel Xeon).", "r²SCAN response to a field in VASP, with no result, 2 runs: 46 to 53 s each on 16 vCPUs (AMD EPYC, Intel Xeon).", "r²SCAN+rVV10 elastic constants in VASP, 5 runs (107 to 110 atoms): 730 to 1,089 s each on 16 vCPUs (AMD EPYC, Intel Xeon).", "HSE06 levels in VASP, 4 runs (107 to 110 atoms): 49 to 170 s each on 16 vCPUs (AMD EPYC, Intel Xeon).", "r²SCAN optical spectrum in VASP, 4 runs (107 to 110 atoms): 225 to 351 s each on 16 vCPUs (AMD EPYC, Intel Xeon).", "r²SCAN+rVV10 elastic constants in VASP, with no result: 359 s on 16 vCPUs (AMD EPYC).", "r²SCAN response to a field in VASP, 2 runs (107 to 110 atoms): 476 to 1,235 s each on 16 vCPUs (AMD EPYC, Intel Xeon).", "r²SCAN+rVV10 force constants in VASP (110 atoms): 667 s on 16 vCPUs (AMD EPYC).", "r²SCAN+rVV10 force constants in VASP, with no result: 223 s on 16 vCPUs (Intel Xeon)."]}